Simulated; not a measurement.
{"formula": "PtAgAu2", "space_group": "Cm", "property": "plasma frequency and Fermi velocity", "method": {"name": "r²SCAN", "program": "The DFT code and BoltzTraP2 26.3.1", "known_error": "In our tests on 28 metals, its plasma frequencies missed the measured ones by 13% in the median and were mostly too high, most of all in the magnets Fe and FeSn, at 1.7 and 2.6 times the measured."}, "notes": ["BoltzTraP2 interpolated the bands from 861 irreducible k-points. The sums over the Fermi surface are at 300 K, without spin–orbit coupling. The plasma frequency is Drude's, unscreened. All electrons are taken to have one mean free path λ, which isn't calculated. Correlations that make electrons heavier are left out."], "values": {"plasma_frequency_eV": 6.55, "rms_fermi_velocity_1e5_m_per_s": 8.98, "resistivity_times_mean_free_path_1e-16_ohm_m2": 10.6, "lowest_plasma_frequency_eV": 6.03, "highest_plasma_frequency_eV": 7.07, "resistivity_times_mean_free_path_along_best_axis_1e-16_ohm_m2": 8.4, "resistivity_times_mean_free_path_along_worst_axis_1e-16_ohm_m2": 12.9}, "structure": {"cell": {"a": 9.598, "b": 2.871, "c": 4.946, "beta": 100.06}, "sites": [["Pt", "2a", 0, 0, 0], ["Ag", "2a", 0.2517, 0, 0.7472], ["Au", "2a", 0.4984, 0, 0.4999], ["Au", "2a", 0.746, 0, 0.2399]], "relaxed_in": "r²SCAN", "starting_structure": "a calculated one from the Alexandria database"}, "ground_state": {"method": "r²SCAN", "program": "dft", "energy_above_hull_meV_per_atom": 24, "magnetic_order": "none"}, "notes_on_the_results": {"notes": ["The plasma frequency is 7.07 eV along b, 6.49 normal to the bc plane and 6.03 along c, with a root mean square of 6.55. On their own k-mesh, these sums have 0.34 states per eV and atom at the Fermi level.", "The resistivity times λ is 8.40 × 10⁻¹⁶ Ω m² along b, 11.5 at 3° from the normal to the bc plane and 12.9 at 3° from c, with a harmonic mean of 10.6."]}, "run_times": {"this_property": ["r²SCAN single point with band energies, 2 runs (4 atoms, 640 k-points): 42 s (bands at 282 k-points) and 59 s (bands at 320 k-points) on 4 vCPUs (Intel Xeon).", "r²SCAN single point with band energies (4 atoms, 640 k-points, bands at 861 k-points): 16 s on 16 vCPUs (Intel Xeon).", "BoltzTraP2, band interpolation and Boltzmann transport, 2 runs (4 atoms, 5 bands): 10 s (282 irreducible k-points) and 13 s (861 irreducible k-points) on 4 vCPUs (AMD EPYC).", "Together these used 13 vCPU-minutes."]}}